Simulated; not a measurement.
{"formula": "Ta6PtSb", "space_group": "Pm-3", "property": "electric field gradients and quadrupole couplings", "method": {"name": "r²SCAN", "program": "dft", "known_error": "In our tests on 74 crystals, none a known magnet or with a U, 83 quadrupole couplings lay typically 10% from the measured ones, but small ones can be far off, and in four salts with nearly degenerate d orbitals Fe's Mössbauer splittings were mostly 1.6 to 3 times too large."}, "notes": ["The gradients are for atoms at rest. Vzz is the tensor's principal value of largest size. A coupling is the size of eQVzz/h, for the isotope's tabulated quadrupole moment Q (Stone, IAEA, INDC(NDS)-0833, 2021).", "Spin–orbit coupling is left out, which can move the gradients at and beside Ta, Pt and Sb. In our tests it moved some heavy elements' by next to nothing, and Bi's in Bi₂Se₃ by over half.", "The gradients are those of the magnetic state, whose order, uneven filling of the orbitals or slight distortion can give a site a gradient or an asymmetry that the structure's symmetry forbids. Where it makes a site's atoms differ, the largest is given. An NQR line leaves out the hyperfine field of that order, which would split it."], "caution": "The crystal's structure or ground state is in some doubt; see the notes after the results.", "values": {"sites": {"Ta": {"Vzz_1e21_V_per_m2": 14.4, "asymmetry": 0.65, "Vzz_axis": "along ⟨100⟩", "isotope": "181Ta", "quadrupole_coupling_size_MHz": 1107, "highest_NQR_line_MHz": 227}, "Pt": {"Vzz_1e21_V_per_m2": 0.0}, "Sb": {"Vzz_1e21_V_per_m2": 0.0}}}, "structure": {"cell": {"a": 5.224}, "sites": [["Ta", "6f", 0.2473, 0, 0.5], ["Pt", "1a", 0, 0, 0], ["Sb", "1b", 0.5, 0.5, 0.5]], "relaxed_in": "r²SCAN", "starting_structure": "a calculated one, made by putting other elements into a structure from the Materials Project or the Crystallography Open Database and relaxing it with the learned potential PET-OMat"}, "ground_state": {"method": "r²SCAN", "program": "dft", "energy_above_hull_meV_per_atom": 76, "magnetic_order": "ferromagnetic", "kind_of_order_is_decided_in_this_method": false}, "notes_on_the_results": {"notes": ["By Löwdin's projections, Ta's d orbitals hold 4.17 electrons, and dxy + dx²−y² − (dxz + dyz)/2 − dz² is +0.08, with z along the axis of Vzz. These counts move charge from anions to cations, so they compare only between sites with like neighbours, and to about 0.03 electron. A positive imbalance makes Vzz more positive, but uneven p orbitals, which aren't counted, often outweigh it.", "The remaining notes are on the crystal's structure and ground state.", "The magnetic order is undecided, since the lowest states are too close to rank with confidence. DFT often gives a metal weak moments that the real one lacks, so this one's may not be real."]}, "run_times": {"this_property": ["r²SCAN single point with electric field gradients, 2 runs (8 atoms, spin-polarised): 40 s (1,372 k-points) and 46 s (2,662 k-points) on 16 vCPUs (Intel Xeon).", "r²SCAN single point (8 atoms, 686 k-points, spin-polarised): 35 s on 4 vCPUs (AMD EPYC).", "Together these used 25 vCPU-minutes."]}}